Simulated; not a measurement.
{"formula": "MgSe2O6F2", "space_group": "P-3", "property": "electric field gradients and quadrupole couplings", "method": {"name": "r²SCAN+rVV10", "program": "dft", "known_error": "In our tests on 74 crystals, 83 quadrupole couplings of various elements lay typically 10% from the measured ones, and within 25% four times in five, though small ones can be far off."}, "notes": ["The gradients are for atoms at rest. Vzz is the tensor's principal value of largest size. A coupling is the size of eQVzz/h, for the isotope's tabulated quadrupole moment Q (Stone, IAEA, INDC(NDS)-0833, 2021).", "The remaining notes are on the crystal's structure and ground state.", "The gap in r²SCAN+rVV10 is typically 20 to 30% too narrow, by our tests."], "structure": {"cell": {"a": 5.163, "c": 6.785}, "sites": [["Mg", "1a", 0, 0, 0], ["Se", "2d", "1/3", "2/3", 0.2288], ["O", "6g", 0.0487, 0.3448, 0.1774], ["F", "2d", "1/3", "2/3", 0.481]], "relaxed_in": "r²SCAN+rVV10", "starting_structure": "a calculated one from the Alexandria database"}, "values": {"sites": {"Mg": {"Vzz_1e21_V_per_m2": -0.039, "asymmetry": 0.0, "Vzz_axis": "along c", "isotope": "25Mg", "quadrupole_coupling_size_MHz": 0.187, "highest_NQR_line_MHz": 0.056}, "Se": {"Vzz_1e21_V_per_m2": 16.0, "asymmetry": 0.0}, "O": {"Vzz_1e21_V_per_m2": 18.3, "asymmetry": 0.11, "isotope": "17O", "quadrupole_coupling_size_MHz": 11.3, "highest_NQR_line_MHz": 3.39}, "F": {"Vzz_1e21_V_per_m2": 24.3, "asymmetry": 0.0}}}, "ground_state": {"method": "r²SCAN+rVV10", "program": "dft", "energy_above_hull_meV_per_atom": 74, "magnetic_order": "none"}, "run_times": {"this_property": ["r²SCAN+rVV10 single point with electric field gradients (11 atoms, 294 k-points): 13 s on 4 vCPUs (AMD EPYC)."]}}